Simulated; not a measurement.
{"formula": "Pt6AuB3", "space_group": "P1", "property": "Mössbauer parameters", "of": {"nucleus": "197Au"}, "method": {"name": "r²SCAN", "program": "dft", "known_error": "Those of linear gold(I) were 11 to 38% too small, and those of square-planar gold(III) up to 1.9 mm/s off, most of all where the measured one is near zero."}, "notes": ["Spin–orbit coupling is left out, which can move the gradients at and beside Pt and Au. In our tests it moved some heavy elements' by next to nothing, and Bi's in Bi₂Se₃ by over half.", "Where the asymmetry is near 1, the signs and Vzz's axis say little."], "structure": {"cell": {"a": 5.578, "b": 5.623, "c": 5.608, "alpha": 65.4, "beta": 60.45, "gamma": 85.13}, "sites": [["Pt", "1a", 0, 0, 0], ["Pt", "1a", 0.0196, 0.0861, 0.4556], ["Pt", "1a", 0.0408, 0.5185, 0.5806], ["Pt", "1a", 0.3961, 0.4545, 0.8413], ["Pt", "1a", 0.4998, 0.992, 0.5016], ["Pt", "1a", 0.7465, 0.4932, 0.201], ["Au", "1a", 0.497, 0.9361, 0.0166], ["B", "1a", 0.1085, 0.7413, 0.7768], ["B", "1a", 0.3604, 0.3828, 0.2594], ["B", "1a", 0.7638, 0.6979, 0.4427]], "relaxed_in": "r²SCAN", "starting_structure": "a calculated one from the Alexandria database"}, "values": {"sites": {"Au": {"isomer_shift_mm_per_s": null, "quadrupole_splitting_mm_per_s": -1.5, "Vzz_1e21_V_per_m2": -12.4, "asymmetry": 0.95, "Vzz_axis": "towards a neighbouring Pt"}}}, "ground_state": {"method": "r²SCAN", "program": "dft", "energy_above_hull_meV_per_atom": 94, "magnetic_order": "none"}, "notes_on_the_results": {"notes": ["The parameters are for atoms at rest. Velocities are for the γ ray of 77.3 keV. The splitting has the sign of eQVzz, for the ground level's tabulated quadrupole moment Q of +547 mb (Stone, IAEA, INDC(NDS)-0833, 2021).", "At Au the isomer shift comes out as −0.90 mm/s.", "By Löwdin's projections in the DFT code, Au's d orbitals hold 9.69 electrons, and dxy + dx²−y² − (dxz + dyz)/2 − dz² is +0.02, with z along the axis of Vzz. These counts move charge from anions to cations, so they compare only between sites with like neighbours, and to about 0.03 electron. A positive imbalance makes Vzz more positive, but uneven p orbitals, which aren't counted, often outweigh it.", "The isomer shift is against a source in Pt, from the density at the nucleus by a straight line that is fitted to the measured shifts of 12 sites. It misses those by nearly a fifth of their range, so the shift isn't given as a value."]}, "run_times": {"this_property": ["r²SCAN single point with electric field gradients (10 atoms, 3,150 k-points): 6.5 min on 16 vCPUs (Intel Xeon).", "r²SCAN single point with electric field gradients on a coarser k-mesh as a check (10 atoms, 1,560 k-points): 1.8 min on 16 vCPUs (Intel Xeon).", "r²SCAN single point (10 atoms, 9×9×9 k-mesh): 45 s on 16 vCPUs (AMD EPYC).", "Together these used 2.4 vCPU-hours."]}}